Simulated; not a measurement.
{"formula": "Cu2TiTe3", "space_group": "C2/m", "property": "electric field gradients and quadrupole couplings", "method": {"name": "r²SCAN", "program": "dft", "known_error": "In our tests on 74 crystals, 83 quadrupole couplings of various elements lay typically 10% from the measured ones, and within 25% four times in five, though small ones can be far off."}, "notes": ["The gradients are for atoms at rest. Vzz is the tensor's principal value of largest size. A coupling is the size of eQVzz/h, for the isotope's tabulated quadrupole moment Q (Stone, IAEA, INDC(NDS)-0833, 2021). A site's number counts its element's sites in the structure's order.", "Spin–orbit coupling is left out, which can move the gradients at and beside Te. In our tests it moved some heavy elements' by next to nothing, and Bi's in Bi₂Se₃ by over half.", "The remaining notes are on the crystal's structure and ground state.", "r²SCAN puts Cu's and Ag's filled d levels too high, so such a compound's gap is typically 0.6 to 1.1 eV too narrow, and can close."], "caution": "Some of these results are doubtful; see the notes after them.", "structure": {"cell": {"a": 19.987, "b": 4.003, "c": 7.179, "beta": 97.69}, "sites": [["Cu", "4i", 0.0456, 0, 0.1521], ["Cu", "4i", 0.2852, 0, 0.575], ["Ti", "4i", 0.3537, 0, 0.9393], ["Te", "4i", 0.0859, 0, 0.8317], ["Te", "4i", 0.2481, 0, 0.2117], ["Te", "4i", 0.4158, 0, 0.6369]], "relaxed_in": "r²SCAN", "starting_structure": "a measured one from the Crystallography Open Database"}, "values": {"sites": {"Cu1": {"Vzz_1e21_V_per_m2": 2.81, "asymmetry": 0.15, "Vzz_axis": "at 20° to its shortest bond (to Te)", "isotope": "63Cu", "quadrupole_coupling_size_MHz": 15.0, "highest_NQR_line_MHz": 7.51}, "Cu2": {"Vzz_1e21_V_per_m2": 2.61, "asymmetry": 0.73, "Vzz_axis": "at 76° to its shortest bond (to Te)", "isotope": "63Cu", "quadrupole_coupling_size_MHz": 13.9, "highest_NQR_line_MHz": 7.55}, "Ti": {"Vzz_1e21_V_per_m2": -2.78, "asymmetry": 0.08, "isotope": "49Ti", "quadrupole_coupling_size_MHz": 16.6, "highest_NQR_line_MHz": 3.55}, "Te1": {"Vzz_1e21_V_per_m2": 11.8, "asymmetry": 0.28}, "Te2": {"Vzz_1e21_V_per_m2": -12.9, "asymmetry": 0.25}, "Te3": {"Vzz_1e21_V_per_m2": -19.6, "asymmetry": 0.28}}}, "ground_state": {"method": "r²SCAN", "program": "dft", "energy_above_hull_meV_per_atom": 0, "magnetic_order": "none"}, "notes_on_the_results": {"notes": ["By Löwdin's projections, Cu1's d orbitals hold 9.76 electrons, and dxy + dx²−y² − (dxz + dyz)/2 − dz² is +0.06, with z along the axis of Vzz; Cu2's d orbitals hold 9.80 electrons, and dxy + dx²−y² − (dxz + dyz)/2 − dz² is +0.05, with z along the axis of Vzz. These counts move charge from anions to cations, so they compare only between sites with like neighbours, and to about 0.03 electron. A positive imbalance makes Vzz more positive, but uneven p orbitals, which aren't counted, often outweigh it.", "At Ti, Te1, Te2 and Te3, a coarser mesh of k-points may change the gradient by up to a quarter, or by 0.04 × 10²¹ V/m² where it is small.", "The remaining notes are on the crystal's structure and ground state.", "Spin–orbit coupling takes the ground state's density of states at the Fermi level from 0.03 to 0.06 per eV per atom."]}, "run_times": {"this_property": ["r²SCAN single point with electric field gradients, 2 runs (12 atoms): 25 s (360 k-points) and 39 s (768 k-points) on 16 vCPUs (AMD EPYC).", "r²SCAN single point (12 atoms, 360 k-points): 31 s on 16 vCPUs (AMD EPYC).", "Together these used 25 vCPU-minutes."]}}